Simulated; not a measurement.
{"material": "amorphous Si₀.₇Al₀.₃O₀.₇₄N₀.₇₄ on SiGe₃", "family": "amorphous insulators on silicon, germanium and other cubic channels", "design": {"channel": "SiGe3", "host": "Si", "guest": "Al", "share": 0.3, "nitrogen": 0.5}, "what": "one periodic stack of amorphous Si₀.₇Al₀.₃O₀.₇₄N₀.₇₄ and SiGe₃(001), with two interfaces", "formula": "Al19Ge64N53O53Si68", "method": "A stack is periodic, with two abrupt interfaces on SiGe₃(001), and has no native oxide, interlayer, hydrogen or fixed charge. The insulator has just enough extra anions to take the electrons of the faces' cut bonds. The channel is an unstrained, ordered cell of eight atoms, and not a random alloy. The insulator was melted and quenched between the faces by the learned potential PET-MAD, with every mass set to 25 u, under restraints that keep the channel whole, its back bonds free of anions, the anions apart and the film unpolarised. Then r²SCAN relaxed it for up to about eight steps at one k-point, with the channel's inner planes held, and lined up the two sides by the potentials at their atoms. The insulator's edges are medians over 6 cells of the glass alone, which PET-MAD quenched and r²SCAN relaxed. They are from PBE0 with 1/ε∞ of exact exchange, in one snapshot of PET-MAD's zero-point and 300 K vibrations. The channel's edges are HSE06's at r²SCAN's lattice, with the valence edge raised as spin–orbit coupling raises r²SCAN's. The code is our DFT code, but for the channel's lattice and spin–orbit shift and the glass's ε∞, which are VASP's.", "check_against_measurements": {"summary": "This method failed its check, against internal photoemission from one group on 12 channels and photoemission from seven groups on silicon. Between channels, a change in the insulator's conduction edge over the channel's valence edge was 0.68 eV off (root mean square), where 0.5 was allowed and predicting no change gives 0.70. A change of insulator was 0.69 eV off for electrons, against 0.64, and 0.87 for holes, against 0.92. Without silica, both were about twice as far off as predicting no change. Against internal photoemission, the conduction edges of insulators other than silica lay 0.5 eV too low on silicon, on average, and 0.5 eV too high on germanium. Barriers for holes were 0.7 eV too high on average, and Al₂O₃'s and HfO₂'s on silicon 0.9 to 2.3 eV too high. Nine of the alloy channels weren't compared, SiGe among them. The channel's gap, which the barrier for electrons subtracts, is unchecked, as are the density, the permittivity and the bonds.", "properties": {}}, "caveats": ["The potential feels no long-range field, and it sets where the ions near the interface end up, and so the interface's dipole. Melting eight pairs again in r²SCAN moved their mean barriers by up to 0.7 eV, and the standard errors leave that out.", "A stack has a gap if r²SCAN gives it over 0.3 eV at its one k-point. The others are averaged in, and the mean is unsound if they are the majority.", "By our own rule, a cell is partly crystallised if its cations' strongest Bragg peak is over half a perfect crystal's. Glassy ones have 0.15 to 0.4 of it, and some lie between.", "The hybrid's gaps of these glasses can miss those of real films by about 2 eV either way. Silica's is 9.9 eV against a measured 8.9 (Afanas'ev and Stesmans, 2000)."], "this_stack": {"electron_barrier_ev": 2.787, "hole_barrier_ev": 2.366, "r2scan_gap_at_one_k_point_ev": 0.947}, "mean_of_all_stacks": {"electron_barrier_ev": null, "hole_barrier_ev": null, "percent_with_a_gap": 20.0}, "partly_crystallised": false, "strongest_bragg_peak_of_the_cations": 0.183, "mean_atom_of_the_channel_faces": {"bonds_to_insulator_anions": 1.938, "bonds_to_insulator_cations": 0.188, "bonds_along_the_face": 0.125, "share_with_under_four_bonds": 0.0}, "largest_force_left_ev_angstrom": 0.088, "quench_ps": 13.8, "structure_from_learned_potential": {"lattice_angstrom": [[11.229, 0.0, 0.0], [0.0, 11.229, 0.0], [0.0, 0.0, 32.503]], "sites_fractional": [["Ge", 0.9703, 0.9272, 0.4268], ["Ge", 0.2566, 0.2926, 0.4338], ["Ge", 0.9499, 0.5101, 0.4204], ["Ge", 0.2831, 0.7744, 0.4404], ["Ge", 0.4742, 0.0123, 0.4311], ["Ge", 0.7074, 0.1613, 0.4427], ["Ge", 0.5276, 0.5081, 0.4358], ["Ge", 0.7861, 0.7997, 0.4195], ["Ge", 0.3616, 0.1415, 0.3865], ["Ge", 0.387, 0.6311, 0.3925], ["Ge", 0.8797, 0.1143, 0.3933], ["Ge", 0.8609, 0.6437, 0.3735], ["Si", 0.1157, 0.395, 0.3903], ["Si", 0.1425, 0.8696, 0.3891], ["Si", 0.6904, 0.3907, 0.4073], ["Si", 0.6206, 0.8963, 0.3872], ["Si", 0.2473, 0.0025, 0.346], ["Si", 0.2523, 0.5076, 0.3484], ["Si", 0.7519, 0.0058, 0.3452], ["Si", 0.7426, 0.4938, 0.3444], ["Ge", 0.0018, 0.2525, 0.3489], ["Ge", 0.0149, 0.759, 0.3426], ["Ge", 0.5145, 0.2648, 0.3497], ["Ge", 0.5056, 0.7566, 0.3467], ["Ge", 0.1264, 0.1236, 0.3023], ["Ge", 0.3736, 0.3764, 0.3023], ["Ge", 0.1264, 0.6236, 0.3023], ["Ge", 0.3736, 0.8764, 0.3023], ["Ge", 0.6264, 0.1236, 0.3023], ["Ge", 0.8736, 0.3764, 0.3023], ["Ge", 0.6264, 0.6236, 0.3023], ["Ge", 0.8736, 0.8764, 0.3023], ["Ge", 0.0014, 0.9986, 0.2581], ["Ge", 0.2486, 0.2514, 0.2581], ["Ge", 0.0014, 0.4986, 0.2581], ["Ge", 0.2486, 0.7514, 0.2581], ["Ge", 0.5014, 0.9986, 0.2581], ["Ge", 0.7486, 0.2514, 0.2581], ["Ge", 0.5014, 0.4986, 0.2581], ["Ge", 0.7486, 0.7514, 0.2581], ["Ge", 0.3736, 0.1236, 0.215], ["Ge", 0.3736, 0.6236, 0.215], ["Ge", 0.8736, 0.1236, 0.215], ["Ge", 0.8736, 0.6236, 0.215], ["Si", 0.1264, 0.3764, 0.215], ["Si", 0.1264, 0.8764, 0.215], ["Si", 0.6264, 0.3764, 0.215], ["Si", 0.6264, 0.8764, 0.215], ["Si", 0.2486, 0.9986, 0.1727], ["Si", 0.2486, 0.4986, 0.1727], ["Si", 0.7486, 0.9986, 0.1727], ["Si", 0.7486, 0.4986, 0.1727], ["Ge", 0.0014, 0.2514, 0.1727], ["Ge", 0.0014, 0.7514, 0.1727], ["Ge", 0.5014, 0.2514, 0.1727], ["Ge", 0.5014, 0.7514, 0.1727], ["Ge", 0.1264, 0.1236, 0.1296], ["Ge", 0.3736, 0.3764, 0.1296], ["Ge", 0.1264, 0.6236, 0.1296], ["Ge", 0.3736, 0.8764, 0.1296], ["Ge", 0.6264, 0.1236, 0.1296], ["Ge", 0.8736, 0.3764, 0.1296], ["Ge", 0.6264, 0.6236, 0.1296], ["Ge", 0.8736, 0.8764, 0.1296], ["Ge", 0.007, 0.9951, 0.086], ["Ge", 0.2452, 0.2596, 0.0847], ["Ge", 0.0041, 0.4987, 0.0804], ["Ge", 0.2474, 0.7498, 0.0842], ["Ge", 0.5009, 0.0064, 0.0859], ["Ge", 0.7503, 0.2597, 0.0823], ["Ge", 0.5069, 0.4973, 0.0872], ["Ge", 0.7437, 0.7595, 0.0851], ["Ge", 0.3908, 0.1505, 0.0454], ["Ge", 0.3671, 0.6054, 0.0458], ["Ge", 0.8889, 0.1292, 0.0438], ["Ge", 0.8743, 0.6396, 0.0419], ["Si", 0.139, 0.3773, 0.0335], ["Si", 0.1396, 0.8864, 0.0402], ["Si", 0.6383, 0.4052, 0.039], ["Si", 0.6186, 0.8879, 0.041], ["Si", 0.2742, 0.0243, 0.006], ["Si", 0.2879, 0.4786, 0.9918], ["Si", 0.7734, 0.9944, 0.0047], ["Si", 0.7232, 0.5659, 0.9959], ["Ge", 0.0497, 0.2051, 0.9959], ["Ge", 0.9831, 0.7879, 0.9991], ["Ge", 0.4994, 0.2961, 0.9978], ["Ge", 0.4955, 0.7341, 0.0059], ["Si", 0.8118, 0.511, 0.8052], ["Si", 0.6747, 0.011, 0.9149], ["O", 0.1052, 0.3886, 0.7684], ["Si", 0.2583, 0.0314, 0.6585], ["Si", 0.6727, 0.5899, 0.6198], ["Si", 0.4512, 0.8637, 0.5103], ["Si", 0.0796, 0.8949, 0.8222], ["Si", 0.859, 0.1273, 0.9244], ["O", 0.6621, 0.9339, 0.6776], ["Al", 0.8386, 0.3701, 0.4929], ["Si", 0.3001, 0.0597, 0.7444], ["Si", 0.2908, 0.6608, 0.5259], ["Si", 0.0879, 0.8042, 0.9129], ["O", 0.5565, 0.4436, 0.7009], ["O", 0.003, 0.4585, 0.9274], ["O", 0.6166, 0.0225, 0.7994], ["Si", 0.1705, 0.2652, 0.8625], ["N", 0.8057, 0.6476, 0.5999], ["Si", 0.2538, 0.5977, 0.7522], ["O", 0.7493, 0.3022, 0.7052], ["O", 0.9394, 0.5756, 0.7947], ["N", 0.6475, 0.6845, 0.8882], ["Si", 0.365, 0.854, 0.7279], ["Si", 0.0671, 0.4429, 0.8844], ["Al", 0.256, 0.3443, 0.7748], ["N", 0.4277, 0.7212, 0.521], ["Si", 0.4089, 0.453, 0.6995], ["N", 0.431, 0.7459, 0.9452], ["Si", 0.3506, 0.3847, 0.5018], ["Si", 0.31, 0.8703, 0.5873], ["N", 0.8014, 0.2575, 0.9041], ["O", 0.8356, 0.7907, 0.6718], ["Al", 0.0409, 0.7138, 0.4899], ["O", 0.375, 0.4095, 0.4504], ["O", 0.0957, 0.27, 0.5635], ["Si", 0.3084, 0.649, 0.9278], ["Si", 0.7316, 0.9096, 0.4954], ["Si", 0.4233, 0.9023, 0.9372], ["Si", 0.6301, 0.7931, 0.6981], ["O", 0.8066, 0.0093, 0.757], ["N", 0.1823, 0.1247, 0.8838], ["O", 0.4023, 0.2946, 0.5965], ["O", 0.9304, 0.4501, 0.5911], ["N", 0.5457, 0.142, 0.4596], ["N", 0.6917, 0.5891, 0.8172], ["N", 0.5825, 0.902, 0.9298], ["Al", 0.9388, 0.5819, 0.9453], ["N", 0.4007, 0.3965, 0.9667], ["Si", 0.4385, 0.4136, 0.9138], ["Si", 0.5694, 0.216, 0.5065], ["Si", 0.8705, 0.2912, 0.8557], ["Si", 0.0784, 0.4512, 0.725], ["O", 0.8052, 0.3972, 0.7746], ["O", 0.3776, 0.5707, 0.6715], ["Si", 0.5895, 0.7394, 0.9305], ["Si", 0.6507, 0.3628, 0.6759], ["N", 0.4057, 0.0767, 0.8382], ["N", 0.6029, 0.561, 0.4812], ["O", 0.2104, 0.7323, 0.9017], ["Al", 0.4518, 0.6964, 0.6556], ["Si", 0.066, 0.6233, 0.8132], ["Si", 0.9054, 0.704, 0.6398], ["O", 0.3834, 0.9524, 0.983], ["O", 0.3098, 0.7306, 0.745], ["Si", 0.0929, 0.2475, 0.5147], ["Si", 0.892, 0.5711, 0.564], ["O", 0.7325, 0.4604, 0.647], ["N", 0.5929, 0.4119, 0.901], ["O", 0.3841, 0.5457, 0.901], ["O", 0.9364, 0.4279, 0.7117], ["O", 0.7323, 0.997, 0.454], ["N", 0.6165, 0.6836, 0.6579], ["O", 0.745, 0.0747, 0.959], ["Si", 0.2381, 0.2618, 0.6926], ["Si", 0.9848, 0.9808, 0.5179], ["Si", 0.0742, 0.7632, 0.5734], ["N", 0.613, 0.1294, 0.5476], ["Si", 0.549, 0.9947, 0.5599], ["N", 0.2048, 0.6899, 0.482], ["Si", 0.6495, 0.2762, 0.9137], ["N", 0.6259, 0.6694, 0.9771], ["Si", 0.7656, 0.1378, 0.5383], ["Al", 0.0011, 0.1645, 0.6773], ["Al", 0.6436, 0.7392, 0.8336], ["N", 0.4739, 0.8262, 0.6935], ["O", 0.5172, 0.8372, 0.8274], ["O", 0.9854, 0.3255, 0.4939], ["N", 0.7332, 0.2397, 0.4952], ["O", 0.213, 0.9391, 0.8293], ["N", 0.2773, 0.2811, 0.8253], ["O", 0.1956, 0.3816, 0.8935], ["O", 0.4095, 0.8137, 0.62], ["Si", 0.478, 0.9664, 0.8107], ["N", 0.57, 0.5406, 0.5831], ["O", 0.1045, 0.9343, 0.9336], ["Al", 0.4476, 0.232, 0.641], ["O", 0.0157, 0.8496, 0.8688], ["N", 0.816, 0.0037, 0.8951], ["Al", 0.9006, 0.4439, 0.6512], ["O", 0.5943, 0.9692, 0.6053], ["O", 0.6186, 0.1307, 0.888], ["O", 0.2002, 0.5894, 0.7993], ["N", 0.1889, 0.1184, 0.977], ["O", 0.4073, 0.0697, 0.6512], ["N", 0.0094, 0.8795, 0.48], ["N", 0.2132, 0.9532, 0.6176], ["Al", 0.7664, 0.6023, 0.4787], ["O", 0.7997, 0.5284, 0.9558], ["O", 0.5938, 0.2372, 0.9576], ["N", 0.0209, 0.3162, 0.8563], ["O", 0.4096, 0.2859, 0.8901], ["O", 0.9536, 0.5844, 0.6603], ["Al", 0.8779, 0.9329, 0.8512], ["N", 0.817, 0.1862, 0.82], ["O", 0.0554, 0.1056, 0.5078], ["O", 0.5416, 0.2601, 0.8214], ["N", 0.2651, 0.9596, 0.7065], ["O", 0.8642, 0.8933, 0.9888], ["N", 0.3921, 0.895, 0.4617], ["N", 0.2261, 0.7528, 0.5654], ["N", 0.2281, 0.2904, 0.491], ["O", 0.5984, 0.258, 0.6486], ["O", 0.9498, 0.6129, 0.4629], ["O", 0.9495, 0.2899, 0.645], ["O", 0.8156, 0.432, 0.8513], ["O", 0.7632, 0.857, 0.8223], ["Si", 0.8586, 0.323, 0.7364], ["N", 0.9948, 0.1517, 0.9422], ["N", 0.597, 0.9043, 0.5195], ["N", 0.3382, 0.4715, 0.7466], ["Al", 0.6558, 0.1571, 0.8283], ["N", 0.9782, 0.002, 0.8113], ["N", 0.23, 0.5903, 0.9659], ["N", 0.3971, 0.9611, 0.7661], ["N", 0.3693, 0.3187, 0.6794], ["O", 0.0593, 0.572, 0.8607], ["N", 0.3333, 0.9455, 0.9032], ["Si", 0.1267, 0.0778, 0.9308], ["Al", 0.4634, 0.411, 0.5717], ["N", 0.1689, 0.1513, 0.6667], ["N", 0.0008, 0.6635, 0.5437], ["N", 0.8301, 0.0008, 0.5258], ["N", 0.3483, 0.5105, 0.533], ["N", 0.8059, 0.4459, 0.4419], ["Al", 0.5125, 0.9391, 0.649], ["O", 0.141, 0.3691, 0.6904], ["O", 0.8193, 0.5114, 0.5234], ["Al", 0.046, 0.9441, 0.62], ["N", 0.0201, 0.7825, 0.6208], ["Al", 0.6703, 0.5288, 0.8707], ["O", 0.8488, 0.2158, 0.5673], ["Al", 0.8173, 0.9429, 0.6686], ["Si", 0.899, 0.1048, 0.7808], ["Si", 0.285, 0.02, 0.8647], ["O", 0.0389, 0.9168, 0.5606], ["Al", 0.9648, 0.2933, 0.59], ["N", 0.3992, 0.9506, 0.5521], ["Al", 0.5231, 0.5951, 0.5296], ["N", 0.7641, 0.7701, 0.4757], ["N", 0.9945, 0.7303, 0.9451], ["Si", 0.4129, 0.2315, 0.8425], ["N", 0.669, 0.8025, 0.7479], ["N", 0.2714, 0.2021, 0.7426], ["Si", 0.7157, 0.9121, 0.7761], ["N", 0.9421, 0.0293, 0.6527], ["N", 0.4826, 0.3301, 0.5193], ["O", 0.1302, 0.586, 0.7243], ["O", 0.0649, 0.7658, 0.8012], ["N", 0.9397, 0.1942, 0.7393]]}, "structure_after_r2scan": {"lattice_angstrom": [[11.229, 0.0, 0.0], [0.0, 11.229, 0.0], [0.0, 0.0, 32.503]], "sites_fractional": [["Ge", 0.9609, 0.9127, 0.4269], ["Ge", 0.2498, 0.2783, 0.4326], ["Ge", 0.9421, 0.4908, 0.419], ["Ge", 0.2725, 0.7634, 0.4402], ["Ge", 0.4677, 0.9958, 0.431], ["Ge", 0.7069, 0.1279, 0.4461], ["Ge", 0.5145, 0.4979, 0.4365], ["Ge", 0.7784, 0.7852, 0.4196], ["Ge", 0.362, 0.1331, 0.3876], ["Ge", 0.3787, 0.6236, 0.3927], ["Ge", 0.8729, 0.104, 0.393], ["Ge", 0.8649, 0.6364, 0.3743], ["Si", 0.1123, 0.3845, 0.3901], ["Si", 0.1395, 0.8699, 0.3897], ["Si", 0.6749, 0.4009, 0.4012], ["Si", 0.6154, 0.8846, 0.3874], ["Si", 0.2462, 0.0009, 0.3455], ["Si", 0.2478, 0.5018, 0.348], ["Si", 0.745, 0.9979, 0.3449], ["Si", 0.7448, 0.4977, 0.3416], ["Ge", 0.9953, 0.2469, 0.3487], ["Ge", 0.0142, 0.758, 0.3429], ["Ge", 0.5168, 0.2601, 0.3511], ["Ge", 0.4998, 0.7496, 0.3464], ["Ge", 0.1264, 0.1236, 0.3023], ["Ge", 0.3736, 0.3764, 0.3023], ["Ge", 0.1264, 0.6236, 0.3023], ["Ge", 0.3736, 0.8764, 0.3023], ["Ge", 0.6264, 0.1236, 0.3023], ["Ge", 0.8736, 0.3764, 0.3023], ["Ge", 0.6264, 0.6236, 0.3023], ["Ge", 0.8736, 0.8764, 0.3023], ["Ge", 0.0014, 0.9986, 0.2581], ["Ge", 0.2486, 0.2514, 0.2581], ["Ge", 0.0014, 0.4986, 0.2581], ["Ge", 0.2486, 0.7514, 0.2581], ["Ge", 0.5014, 0.9986, 0.2581], ["Ge", 0.7486, 0.2514, 0.2581], ["Ge", 0.5014, 0.4986, 0.2581], ["Ge", 0.7486, 0.7514, 0.2581], ["Ge", 0.3736, 0.1236, 0.215], ["Ge", 0.3736, 0.6236, 0.215], ["Ge", 0.8736, 0.1236, 0.215], ["Ge", 0.8736, 0.6236, 0.215], ["Si", 0.1264, 0.3764, 0.215], ["Si", 0.1264, 0.8764, 0.215], ["Si", 0.6264, 0.3764, 0.215], ["Si", 0.6264, 0.8764, 0.215], ["Si", 0.2486, 0.9986, 0.1727], ["Si", 0.2486, 0.4986, 0.1727], ["Si", 0.7486, 0.9986, 0.1727], ["Si", 0.7486, 0.4986, 0.1727], ["Ge", 0.0014, 0.2514, 0.1727], ["Ge", 0.0014, 0.7514, 0.1727], ["Ge", 0.5014, 0.2514, 0.1727], ["Ge", 0.5014, 0.7514, 0.1727], ["Ge", 0.1264, 0.1236, 0.1296], ["Ge", 0.3736, 0.3764, 0.1296], ["Ge", 0.1264, 0.6236, 0.1296], ["Ge", 0.3736, 0.8764, 0.1296], ["Ge", 0.6264, 0.1236, 0.1296], ["Ge", 0.8736, 0.3764, 0.1296], ["Ge", 0.6264, 0.6236, 0.1296], ["Ge", 0.8736, 0.8764, 0.1296], ["Ge", 0.006, 0.9937, 0.0858], ["Ge", 0.2466, 0.2544, 0.0851], ["Ge", 0.0039, 0.4932, 0.081], ["Ge", 0.248, 0.7453, 0.085], ["Ge", 0.5017, 0.0034, 0.0863], ["Ge", 0.7509, 0.2567, 0.0827], ["Ge", 0.5058, 0.497, 0.0873], ["Ge", 0.7446, 0.7553, 0.0855], ["Ge", 0.3851, 0.1387, 0.045], ["Ge", 0.3585, 0.5949, 0.0454], ["Ge", 0.8807, 0.1207, 0.0428], ["Ge", 0.8681, 0.6273, 0.0422], ["Si", 0.1336, 0.3635, 0.0336], ["Si", 0.1341, 0.8749, 0.0407], ["Si", 0.6313, 0.3945, 0.0394], ["Si", 0.614, 0.8777, 0.0417], ["Si", 0.2693, 0.0076, 0.0068], ["Si", 0.2792, 0.463, 0.9916], ["Si", 0.7695, 0.9781, 0.0053], ["Si", 0.7155, 0.5516, 0.9965], ["Ge", 0.0435, 0.187, 0.9942], ["Ge", 0.9778, 0.7714, 0.9997], ["Ge", 0.4928, 0.2825, 0.9983], ["Ge", 0.4917, 0.7217, 0.0082], ["Si", 0.7964, 0.4845, 0.8048], ["Si", 0.6637, 0.9895, 0.9157], ["O", 0.0922, 0.3599, 0.7686], ["Si", 0.246, 0.0041, 0.6578], ["Si", 0.6606, 0.5647, 0.6197], ["Si", 0.4423, 0.8426, 0.5099], ["Si", 0.0657, 0.8667, 0.8236], ["Si", 0.8503, 0.1037, 0.9243], ["O", 0.6492, 0.9053, 0.6775], ["Al", 0.8292, 0.3476, 0.4902], ["Si", 0.2874, 0.0322, 0.7436], ["Si", 0.2799, 0.6398, 0.5241], ["Si", 0.0743, 0.7802, 0.9133], ["O", 0.5437, 0.4146, 0.7013], ["O", 0.9912, 0.4326, 0.9282], ["O", 0.6004, 0.9955, 0.7998], ["Si", 0.1564, 0.2419, 0.8615], ["N", 0.7943, 0.6206, 0.5993], ["Si", 0.2393, 0.5694, 0.7523], ["O", 0.736, 0.274, 0.7049], ["O", 0.9255, 0.5477, 0.7952], ["N", 0.6342, 0.6598, 0.8887], ["Si", 0.3505, 0.8257, 0.7277], ["Si", 0.0532, 0.4185, 0.8847], ["Al", 0.2436, 0.3163, 0.7743], ["N", 0.417, 0.6993, 0.5187], ["Si", 0.396, 0.4244, 0.6994], ["N", 0.4186, 0.7262, 0.9439], ["Si", 0.3426, 0.3635, 0.5013], ["Si", 0.2992, 0.8441, 0.5869], ["N", 0.7903, 0.2335, 0.9044], ["O", 0.8248, 0.7627, 0.6709], ["Al", 0.0277, 0.6924, 0.4889], ["O", 0.3696, 0.3928, 0.4504], ["O", 0.086, 0.2518, 0.5618], ["Si", 0.2974, 0.6287, 0.927], ["Si", 0.7247, 0.8847, 0.4975], ["Si", 0.4107, 0.8832, 0.9389], ["Si", 0.6165, 0.7658, 0.6983], ["O", 0.7919, 0.983, 0.7585], ["N", 0.1659, 0.1023, 0.8827], ["O", 0.3893, 0.2714, 0.5964], ["O", 0.9194, 0.4248, 0.5904], ["N", 0.5444, 0.1215, 0.4599], ["N", 0.678, 0.5642, 0.8175], ["N", 0.5689, 0.8815, 0.9292], ["Al", 0.93, 0.5575, 0.9465], ["N", 0.3919, 0.379, 0.9669], ["Si", 0.4274, 0.3919, 0.9135], ["Si", 0.563, 0.1953, 0.5071], ["Si", 0.8568, 0.2665, 0.8557], ["Si", 0.0646, 0.422, 0.7253], ["O", 0.79, 0.3703, 0.7743], ["O", 0.3669, 0.542, 0.6711], ["Si", 0.5759, 0.7181, 0.9304], ["Si", 0.638, 0.3361, 0.6756], ["N", 0.3923, 0.0475, 0.8401], ["N", 0.5951, 0.5392, 0.4822], ["O", 0.2001, 0.7146, 0.9012], ["Al", 0.44, 0.6683, 0.6551], ["Si", 0.0519, 0.5965, 0.8135], ["Si", 0.8949, 0.6762, 0.6391], ["O", 0.3796, 0.9287, 0.9865], ["O", 0.2945, 0.7026, 0.7449], ["Si", 0.0832, 0.2264, 0.5132], ["Si", 0.8812, 0.5449, 0.5632], ["O", 0.7199, 0.4338, 0.6469], ["N", 0.5811, 0.3878, 0.901], ["O", 0.3725, 0.5237, 0.9004], ["O", 0.9228, 0.4001, 0.7118], ["O", 0.7306, 0.9714, 0.4559], ["N", 0.6049, 0.6574, 0.658], ["O", 0.7356, 0.0533, 0.9597], ["Si", 0.2248, 0.2333, 0.6924], ["Si", 0.9752, 0.9585, 0.5184], ["Si", 0.0636, 0.737, 0.5727], ["N", 0.6032, 0.1065, 0.5481], ["Si", 0.5391, 0.9711, 0.5604], ["N", 0.193, 0.6731, 0.4804], ["Si", 0.6383, 0.2526, 0.9141], ["N", 0.6169, 0.655, 0.9779], ["Si", 0.7564, 0.1146, 0.5401], ["Al", 0.9873, 0.1359, 0.6765], ["Al", 0.6281, 0.7127, 0.8339], ["N", 0.4603, 0.7984, 0.6936], ["O", 0.5007, 0.81, 0.8285], ["O", 0.9758, 0.3014, 0.491], ["N", 0.7262, 0.2174, 0.4969], ["O", 0.1997, 0.9059, 0.8339], ["N", 0.2654, 0.2542, 0.825], ["O", 0.1828, 0.3582, 0.8924], ["O", 0.3985, 0.7863, 0.6195], ["Si", 0.4622, 0.9388, 0.8112], ["N", 0.5568, 0.5165, 0.5831], ["O", 0.0845, 0.911, 0.9335], ["Al", 0.4342, 0.2058, 0.6404], ["O", 0.9981, 0.8198, 0.8693], ["N", 0.8043, 0.9797, 0.8957], ["Al", 0.8878, 0.4168, 0.6511], ["O", 0.5846, 0.9423, 0.6055], ["O", 0.606, 0.1083, 0.8892], ["O", 0.1858, 0.561, 0.7995], ["N", 0.1808, 0.0968, 0.9769], ["O", 0.3946, 0.0426, 0.6506], ["N", 0.9977, 0.8592, 0.4797], ["N", 0.2015, 0.9253, 0.6171], ["Al", 0.7572, 0.5828, 0.479], ["O", 0.789, 0.508, 0.9566], ["O", 0.5846, 0.2171, 0.9587], ["N", 0.0067, 0.2932, 0.8562], ["O", 0.3967, 0.2631, 0.8906], ["O", 0.942, 0.5566, 0.6599], ["Al", 0.8627, 0.9064, 0.8515], ["N", 0.8041, 0.1591, 0.8206], ["O", 0.0453, 0.0835, 0.508], ["O", 0.5268, 0.2318, 0.8216], ["N", 0.2527, 0.9322, 0.7059], ["O", 0.8621, 0.8796, 0.9893], ["N", 0.3851, 0.8788, 0.4616], ["N", 0.2155, 0.7281, 0.5642], ["N", 0.2192, 0.2707, 0.4896], ["O", 0.5851, 0.2326, 0.6478], ["O", 0.9347, 0.5875, 0.4633], ["O", 0.9398, 0.2644, 0.6447], ["O", 0.8002, 0.4061, 0.8511], ["O", 0.7469, 0.8312, 0.8229], ["Si", 0.8448, 0.2951, 0.7364], ["N", 0.9864, 0.1272, 0.9424], ["N", 0.588, 0.882, 0.5198], ["N", 0.3243, 0.4442, 0.7463], ["Al", 0.6423, 0.131, 0.828], ["N", 0.966, 0.9743, 0.8119], ["N", 0.2179, 0.5686, 0.9641], ["N", 0.3804, 0.9324, 0.7668], ["N", 0.3564, 0.2896, 0.6798], ["O", 0.045, 0.5486, 0.8615], ["N", 0.3096, 0.9433, 0.9111], ["Si", 0.1205, 0.0517, 0.9306], ["Al", 0.4517, 0.3869, 0.5718], ["N", 0.1557, 0.1233, 0.6662], ["N", 0.9891, 0.6386, 0.5428], ["N", 0.821, 0.9777, 0.5276], ["N", 0.3391, 0.4898, 0.5319], ["N", 0.7945, 0.4182, 0.4375], ["Al", 0.5, 0.911, 0.6486], ["O", 0.1285, 0.3412, 0.6908], ["O", 0.8095, 0.4854, 0.5222], ["Al", 0.0342, 0.916, 0.6198], ["N", 0.0095, 0.7544, 0.62], ["Al", 0.6596, 0.5044, 0.871], ["O", 0.8411, 0.188, 0.5696], ["Al", 0.8035, 0.9139, 0.6665], ["Si", 0.8859, 0.0775, 0.7813], ["Si", 0.2702, 0.9962, 0.8667], ["O", 0.0288, 0.891, 0.5603], ["Al", 0.9573, 0.2695, 0.5899], ["N", 0.3902, 0.9255, 0.5525], ["Al", 0.5104, 0.5729, 0.5299], ["N", 0.757, 0.7485, 0.4758], ["N", 0.9857, 0.7059, 0.9468], ["Si", 0.3991, 0.2046, 0.8434], ["N", 0.6542, 0.776, 0.7482], ["N", 0.2553, 0.1737, 0.7425], ["Si", 0.7004, 0.8855, 0.7765], ["N", 0.9293, 0.0006, 0.652], ["N", 0.4733, 0.3077, 0.5194], ["O", 0.1152, 0.5575, 0.7248], ["O", 0.0528, 0.7389, 0.8016], ["N", 0.9259, 0.1663, 0.7395]]}, "definitions": "The barrier for holes is the channel's valence edge less the insulator's, and that for electrons is the insulator's conduction edge less the channel's. By our own rule, the glass's valence edge passes over one filled level for every 20 anions, which in oxides usually puts it 0.2 to 0.7 eV under the highest, and with nitrogen can put it further. Its conduction edge passes over up to as many empty levels that are spread over fewer than ten atoms.", "notes_on_the_results": {"why_null": "Most of this design's stacks have no gap, so charge can cross their interfaces and pin the line-up. The mean barriers are left null, as are those of each stack with no gap."}, "run_times": ["r²SCAN and HSE06 on the channel's crystal in our DFT code (8 atoms): 227 s on 16 vCPUs (AMD EPYC).", "melt, quench and vibrations of the glass with PET-MAD, 6 runs (124 atoms): 2,562 to 3,800 s each on 4 vCPUs (AMD EPYC).", "r²SCAN relaxation of the glass in our DFT code, 6 runs (124 atoms): 82 to 322 s each on 16 vCPUs (AMD EPYC, Intel Xeon).", "levels of the glass in our DFT code, once with HSE06 and twice with dielectric-dependent PBE0, 6 runs (124 atoms): 240 to 288 s each on 16 vCPUs (AMD EPYC).", "melt and quench of the insulator on the channel with PET-MAD, 10 runs (257 atoms): 611 to 1,524 s each on 16 vCPUs (AMD EPYC, Intel Xeon).", "r²SCAN relaxation of the stack in our DFT code, 10 runs (257 atoms): 231 to 495 s each on 16 vCPUs (AMD EPYC, Intel Xeon)."]}